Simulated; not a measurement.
{"formula": "K3(CO3)F", "space_group": "R-3c", "property": "infrared spectrum", "method": {"name": "r²SCAN, from the harmonic vibrations at Γ and the Born charges", "program": "dft", "known_error": "In our tests of r²SCAN on 200 measured infrared and Raman lines of 41 crystals, half of the frequencies were within 1.6% and nine in ten within 7%, soft ones worst, but no intensity was compared with a measurement."}, "notes": ["By symmetry, the optical modes are 2A1g + 7Eg, seen in Raman spectra alone; 5A2u + 8Eu, seen in infrared spectra alone; and 3A1u + 5A2g, seen in neither.", "Only a few kinds of bond are examined in naming a mode's motion, so it may also stretch others.", "The lines are at their harmonic, transverse frequencies. Stability away from Γ wasn't calculated. Intensities are areas, averaged over directions and for a mole of the formula as it's written. A relative one has the largest as 100, and is null where symmetry forbids the line. Brackets give the direction of the field that is absorbed. Only the main shares of the kinetic energy are given.", "The remaining notes are on the crystal's structure and ground state.", "The gap in r²SCAN is typically 20 to 30% too narrow, by our tests."], "values": {"infrared_active_lines": 13, "strongest_line_cm-1": 1382, "its_intensity_km_per_mol": 2453, "total_intensity_km_per_mol": 3308, "highest_polar_longitudinal_frequency_cm-1": 1459, "lines": [{"frequency_cm-1": 75, "symmetry": "Eg", "relative_intensity": null, "raman_active": true, "kinetic_energy": "K 92%"}, {"frequency_cm-1": 83, "symmetry": "Eu (⊥ c)", "relative_intensity": 0, "raman_active": false, "kinetic_energy": "K 79%, O 21%"}, {"frequency_cm-1": 107, "symmetry": "A1g", "relative_intensity": null, "raman_active": true, "kinetic_energy": "K 100%"}, {"frequency_cm-1": 116, "symmetry": "Eu (⊥ c)", "relative_intensity": 0, "raman_active": false, "kinetic_energy": "O 72%, K 24%", "motion": "turns CO₃ groups"}, {"frequency_cm-1": 116, "symmetry": "A2u (∥ c)", "relative_intensity": 0, "raman_active": false, "kinetic_energy": "K 55%, F 28%"}, {"frequency_cm-1": 117, "symmetry": "Eg", "relative_intensity": null, "raman_active": true, "kinetic_energy": "O 51%, K 37%", "motion": "shifts CO₃ groups"}, {"frequency_cm-1": 122, "symmetry": "A2u (∥ c)", "relative_intensity": 5, "raman_active": false, "kinetic_energy": "O 55%, K 35%"}, {"frequency_cm-1": 128, "symmetry": "A2g", "relative_intensity": null, "raman_active": false, "kinetic_energy": "K 82%"}, {"frequency_cm-1": 132, "symmetry": "A1u", "relative_intensity": null, "raman_active": false, "kinetic_energy": "K 99%"}, {"frequency_cm-1": 147, "symmetry": "Eu (⊥ c)", "relative_intensity": 0, "raman_active": false, "kinetic_energy": "K 49%, O 24%, F 20%"}, {"frequency_cm-1": 147, "symmetry": "A2g", "relative_intensity": null, "raman_active": false, "kinetic_energy": "O 67%, K 18%, C 16%", "motion": "shifts CO₃ groups"}, {"frequency_cm-1": 152, "symmetry": "Eg", "relative_intensity": null, "raman_active": true, "kinetic_energy": "K 97%"}, {"frequency_cm-1": 163, "symmetry": "Eg", "relative_intensity": null, "raman_active": true, "kinetic_energy": "O 94%", "motion": "turns CO₃ groups"}, {"frequency_cm-1": 167, "symmetry": "Eu (⊥ c)", "relative_intensity": 15, "raman_active": false, "kinetic_energy": "K 54%, O 36%"}, {"frequency_cm-1": 172, "symmetry": "Eg", "relative_intensity": null, "raman_active": true, "kinetic_energy": "K 68%, O 26%"}, {"frequency_cm-1": 180, "symmetry": "A2u (∥ c)", "relative_intensity": 2, "raman_active": false, "kinetic_energy": "O 83%", "motion": "turns CO₃ groups"}, {"frequency_cm-1": 185, "symmetry": "A2g", "relative_intensity": null, "raman_active": false, "kinetic_energy": "O 98%", "motion": "turns CO₃ groups"}, {"frequency_cm-1": 218, "symmetry": "A1u", "relative_intensity": null, "raman_active": false, "kinetic_energy": "F 99%"}, {"frequency_cm-1": 228, "symmetry": "A2g", "relative_intensity": null, "raman_active": false, "kinetic_energy": "K 98%"}, {"frequency_cm-1": 230, "symmetry": "A2u (∥ c)", "relative_intensity": 3, "raman_active": false, "kinetic_energy": "F 55%, K 41%"}, {"frequency_cm-1": 257, "symmetry": "Eu (⊥ c)", "relative_intensity": 1, "raman_active": false, "kinetic_energy": "F 85%"}, {"frequency_cm-1": 264, "symmetry": "Eu (⊥ c)", "relative_intensity": 6, "raman_active": false, "kinetic_energy": "F 78%, K 20%"}, {"frequency_cm-1": 682, "symmetry": "Eg", "relative_intensity": null, "raman_active": true, "kinetic_energy": "O 93%", "motion": "bends CO₃ groups"}, {"frequency_cm-1": 684, "symmetry": "Eu (⊥ c)", "relative_intensity": 0, "raman_active": false, "kinetic_energy": "O 93%", "motion": "bends CO₃ groups"}, {"frequency_cm-1": 868, "symmetry": "A2g", "relative_intensity": null, "raman_active": false, "kinetic_energy": "C 80%, O 20%", "motion": "bends CO₃ groups"}, {"frequency_cm-1": 868, "symmetry": "A2u (∥ c)", "relative_intensity": 1, "raman_active": false, "kinetic_energy": "C 80%, O 20%", "motion": "bends CO₃ groups"}, {"frequency_cm-1": 1048, "symmetry": "A1g", "relative_intensity": null, "raman_active": true, "kinetic_energy": "O 100%", "motion": "stretches C–O symmetrically"}, {"frequency_cm-1": 1048, "symmetry": "A1u", "relative_intensity": null, "raman_active": false, "kinetic_energy": "O 100%", "motion": "stretches C–O symmetrically"}, {"frequency_cm-1": 1382, "symmetry": "Eu (⊥ c)", "relative_intensity": 100, "raman_active": false, "kinetic_energy": "C 73%, O 27%", "motion": "stretches C–O antisymmetrically"}, {"frequency_cm-1": 1412, "symmetry": "Eg", "relative_intensity": null, "raman_active": true, "kinetic_energy": "C 73%, O 27%", "motion": "stretches C–O antisymmetrically"}]}, "structure": {"cell": {"a": 7.421, "c": 16.106}, "sites": [["K", "18e", 0.4305, 0, 0.25], ["C", "6a", 0, 0, 0.25], ["O", "18e", 0.8254, 0, 0.25], ["F", "6b", 0, 0, 0]], "relaxed_in": "r²SCAN", "starting_structure": "a measured one from the Crystallography Open Database"}, "ground_state": {"method": "r²SCAN", "program": "dft", "energy_above_hull_meV_per_atom": 3, "magnetic_order": "none"}, "notes_on_the_results": {"notes": ["The Born charges, as means over directions and each element's atoms, are 1.17 for K, 1.98 for C, −1.44 for O and −1.17 for F. A line's dipole needn't follow from the mean Born charges, since their principal values run from 0.05 to 2.94 for C and from −2.37 to −0.79 for O."]}, "run_times": {"this_property": ["r²SCAN DFPT Γ-point phonons, permittivity and Born charges with their ground state (16 atoms, 50 k-points, further k-points of its own for the field's response): 29 s on 16 vCPUs (AMD EPYC)."]}}